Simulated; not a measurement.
{"formula": "BaNb2O4", "space_group": "Pbcm", "property": "point defect", "of": {"defect": "O vacancy", "site": ["O", "4d", 0.4815, 0.6519, 0.25]}, "method": {"name": "r²SCAN supercell at one k-point, searched from several starting structures in PBEsol, relaxed in VASP, given its energies by single points in our DFT code, corrected for its size, and set against HSE06's band edges", "program": "VASP 6.6.1 for the supercells' structures, with our DFT code for their energies, our DFT code for the band edges and the permittivity, and pydefect 0.10.1 for the correction", "known_error": "Seven anion vacancies' levels were 0.6 eV from measured ones on average; formation energies were 0.5 eV off for Schottky and Frenkel pairs, nearly all in halides, and a like calculation of neutral oxygen vacancies was 0.8 eV off. All those tests but the oxygen vacancies' had VASP's energies for the supercells, and not our DFT code's. The cells weren't relaxed again in our DFT code, which would usually change the energies only slightly. A capture's relaxation and emission peak are more sensitive to that."}, "notes": ["Charges from +2 to −2 were calculated, in a supercell of 112 atoms whose images lie 11.8 Å apart. There, at one mean-value k-point, away from Γ, VASP relaxed twelve defect structures with PBEsol, and then, with r²SCAN, the best at each charge that the defect held. A relaxation stops, often at its first step in the second functional, once it is predicted to gain under 4 meV more in the first or 8 meV in the second, and that gain is counted. One that runs out of steps may have up to 50 meV left. The size correction (after Kumagai and Oba) uses a static permittivity of 10.6 to 15.6 by axis. Of three sites it is on the one that is lowest at a charge of 0, by 0.05 and 0.26 eV in PBEsol. Its other charges were started only there, and on another site its levels may differ.", "O₂ is taken as no richer than at 1000 K and 1 bar, and all else is at 0 K."], "caution": "Some of these results are doubtful; see the notes after them.", "structure": {"cell": {"a": 5.12, "b": 13.248, "c": 5.907}, "sites": [["Ba", "4d", 0.2085, 0.0038, 0.25], ["Nb", "4c", 0.3481, 0.25, 0], ["Nb", "4d", 0.1533, 0.748, 0.25], ["O", "4d", 0.4815, 0.6519, 0.25], ["O", "4d", 0.4882, 0.8451, 0.25], ["O", "8e", 0.0127, 0.1513, 0.5045]], "relaxed_in": "r²SCAN", "starting_structure": "a guess, made by putting other elements into another crystal's structure, and relaxing or resizing it with learned potentials"}, "values": {"host_band_gap_eV": 1.46, "stable_charges": [0, -1], "transition_levels": [{"charges": "0/-1", "above_valence_band_eV": 1.09, "below_conduction_band_eV": 0.37}], "formation_energy_with_fermi_level_at_valence_band_top_eV": {"0": 1.26, "-1": 2.35, "-2": 4.27}, "formation_energy_with_fermi_level_in_mid_gap_eV": 1.26, "growth_for_these_energies": {"favours_the_defect": "most", "chemical_potentials_from_elements_at_0_K_eV": {"O": -4.64}, "in_equilibrium_with": ["the phases into which the crystal would decompose, in its place", "elemental Nb", "solid Ba₂Nb₅O₉ from the Materials Project", "solid BaNbO₃ from the Materials Project"]}, "opposite_growth": {"chemical_potentials_from_elements_at_0_K_eV": {"O": -4.12}, "in_equilibrium_with": ["the phases into which the crystal would decompose, in its place", "solid Ba₂Nb₅O₉ from the Materials Project", "solid BaNbO₃ from the Materials Project", "solid Ba₁₃Nb₁₄O₄₂ from the Materials Project"], "adds_to_formation_energy_eV": 0.52}, "unpaired_electrons": {"0": 0, "-1": 1}, "capture_of_a_carrier": {"charge_before": -1, "captures": "hole", "zero_phonon_line_eV": 1.09, "relaxation_energy_eV": 0.21, "mean_phonon_energy_meV": 37, "huang_rhys_factor": null, "classical_barrier_to_nonradiative_capture_eV": null, "emission_peak_if_radiative_eV": 0.88, "emission_width_at_300_K_eV": 0.26}}, "ground_state": {"method": "r²SCAN", "program": "our DFT code", "energy_above_hull_meV_per_atom": 44, "magnetic_order": "none"}, "notes_on_the_results": {"notes": ["Aligned by the mean electrostatic potential, HSE06's valence-band top lies 0.26 eV below r²SCAN's, and its conduction-band bottom 0.31 eV above r²SCAN's, whose gap is 0.89 eV with the supercell's settings. Unless it is said below, a deep level stays put while those edges move, so its depth changes by that edge's shift.", "The formation energies and levels are from single points in our DFT code with r²SCAN, at the same k-point, on the structures that VASP relaxed: the perfect cell's and the defect's at charges of 0, −1 and −2. The elements' energies are our DFT code's too, as the chemical potentials are. The structures, the spins, the orbitals that decide which states count and the relaxation that follows a capture are VASP's. So are r²SCAN's own gap and band edges above.", "At a charge of 0, its 3 nearest Nb (at first 2.11 to 2.15 Å away) move by under 0.05 Å on average, its nearest Ba (at first 2.52 Å away) moves by under 0.05 Å on average, and its nearest O (at first 2.56 Å away) moves by under 0.05 Å on average. At a charge of −1, with one unpaired electron and 49% of the atoms' spin on three Nb and one Ba, its 3 nearest Nb (at first 2.11 to 2.15 Å away) move by under 0.05 Å on average, its nearest Ba (at first 2.52 Å away) moves about 0.2 Å inwards, and its nearest O (at first 2.56 Å away) moves by under 0.05 Å on average.", "These energies put the crystal 44 meV per atom above its competing phases of other formulas, so it is taken as level with them, which narrows the chemical potentials' range or fixes them.", "At a charge of −1 the defect can capture a hole from the valence-band top, which frees 1.09 eV. The atoms then move, by 2.6 amu^½ Å in mass-weighted distance, and give 0.21 eV to phonons, so the emission peaks at 0.88 eV. Of that relaxation, 0.06 eV is the correction for the cell's size, mostly for the ions' polarisation beyond it. The motion and its forces are only those within the cell. By the forces that set off that motion, the phonons' mean energy is 37 meV. That makes the band 0.20 eV wide at half its height in the cold, and 0.26 eV at 300 K. The classical barrier to capture and the Huang–Rhys factor are too sensitive to the small forces that were left on the initial structure to be given. Any error in HSE06's gap passes into these energies. Stiff modes rule the phonons' mean energy, so a Huang–Rhys factor made from it would be a lower bound. In our tests in GaN, this method's emission peaks were 0.15 to 0.9 eV too low.", "At a charge of −2, where it isn't stable, the last carriers may be the band's own, which only so small a cell holds near the defect.", "The remaining notes are on the crystal's structure and ground state.", "At its size, the gap in r²SCAN is typically 20 to 40% too narrow, by our tests, and can be under half the real one."]}, "run_times": {"this_property": ["Our DFT code, r²SCAN single point (28 atoms, 24 k-points): 14 s on 4 vCPUs (Intel Xeon).", "Our DFT code, HSE06 single point with band energies (28 atoms, 36 k-points, bands at 1 k-point): 2.5 min on 32 vCPUs (Intel Xeon).", "Our DFT code, HSE06 single point (28 atoms, 36 k-points): 2.1 min on 32 vCPUs (Intel Xeon).", "Our DFT code, r²SCAN single point with band energies (28 atoms, 64 k-points, bands at 4 k-points): 37 s on 4 vCPUs (Intel Xeon).", "Our DFT code, r²SCAN DFPT Γ-point phonons, permittivity and Born charges with their ground state (28 atoms, 60 k-points, further k-points of its own for the field's response): 2.8 min on 16 vCPUs (AMD EPYC).", "pydefect, finite-size charge corrections, 11 runs: 2 to 3 s each on 4 vCPUs (AMD EPYC), summing to 26 s.", "Our DFT code, r²SCAN single point, 4 runs (1 k-point): from 48 s (111 atoms) to 1.8 min (111 atoms, charged cell) on 4 vCPUs (Intel Xeon), summing to 6.0 min.", "Its runs, timed or not, include those on the perfect crystal, and any on an element, but not those behind its hull of competing phases."]}}